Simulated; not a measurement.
{"material": "amorphous In₆₄W₂₀Zn₁₆ oxide", "family": "amorphous oxide semiconductors", "design": {"base": "In", "second": "Zn", "second_percent": 16, "third": "W", "third_percent": 20, "fourth": null, "fourth_percent": 0}, "nominal_atomic_percent": {"In": 23.53, "O": 63.24, "W": 7.35, "Zn": 5.88}, "method": "One cell of this glass, which learned potentials quenched from the melt and DFT then relaxed. One cell's values scatter about the glass's. Springs kept the hot anions from pairing. So fast a quench leaves more disorder than a real glass has, and the composition may really crystallise or unmix. VASP then calculated the cells in r²SCAN+rVV10 at one k-point, without spin. A cell counts as relaxed if no force is over 0.15 eV/Å. A learned potential proposes how the ions follow a strain or a field, and directions in which it slides are pinned. That can leave one cell's modulus a fifth too high. The moduli are Voigt's averages, an upper bound. Neighbours are counted within 1.32 times the cation's usual distance to its three nearest anions, and their means are over the cations. The mean bond length averages each kind of bond's median. The formation energy is from the elements' crystals and molecules, whose runs had their own cutoff and k-meshes, with no correction. The electrons' responses are plain r²SCAN's. ε∞ is from our DFT code, by perturbation theory on a 3×3×3 mesh, with the cells as VASP had relaxed them. The ions' part of κ is VASP's, with Born charges from a finite field at one k-point. The spectrum is VASP's, of independent electrons on a 3×3×3 mesh, with the empty bands raised by HSE06's shift. Tauc's line is fitted where α is 30,000 to 200,000 per cm, and no gap is given where it ends well below the cells' lowest transitions. The index is at 633 nm, from our DFT code's ε∞, with that spectrum's dispersion.", "check_against_measurements": {"summary": "Against measurements on dense films and bulk glasses of oxides and oxynitrides, this method's mean error, and its root-mean-square error in a change, were: density 1% low and 5% (45 cases); Young's modulus 18% low and 21% (29 cases); index 1% high and 3% (34 cases); dielectric constant κ 3% low and 37% (76 cases); Tauc gap 13% low and 23% (31 cases, and 1 with no value). Over amorphous materials of all sorts, they were 1% high and 2% for 50 bond lengths, and 1% high and 13% for 53 coordination numbers. No formation energy or thermal conductivity was compared. Those cases had ε∞ from VASP's finite field at one k-point, so the index and κ with our DFT code's ε∞ haven't been compared with measurements.", "properties": {"density": {"bar": "met", "least_change_taken_as_resolved": "12%"}, "Young's modulus": {"bar": "missed, with an error in a change of 21% (23% among films), against a bar of 11% and 64% for predicting no change", "least_change_taken_as_resolved": "26%"}, "refractive index": {"bar": "missed, with an error in a change of 4.1% among films, against a bar of 3.5% and 19% for predicting no change", "least_change_taken_as_resolved": "7%"}, "dielectric constant κ": {"bar": "missed, with an error in a change of 37% (45% among films), against a bar of 15% and 90% for predicting no change", "least_change_taken_as_resolved": "57%"}, "mean bond length": {"bar": "missed, with an error in a change of 2.7% among films, against a bar of 2% and 22% for predicting no change", "least_change_taken_as_resolved": "4%"}, "mean coordination number": {"bar": "missed, with an error in a change of 13% (15% among films), against a bar of 10% and 69% for predicting no change", "least_change_taken_as_resolved": "17%"}}}, "atoms_in_the_cell": {"In": 24, "O": 66, "W": 8, "Zn": 6}, "density_g_per_cm3": 6.996, "youngs_modulus_gpa": 89.176, "mean_coordination": 5.5, "mean_bond_length_angstrom": 2.09, "formation_energy_ev_per_atom": -1.91, "static_dielectric_constant": 23.446, "refractive_index": 2.18, "tauc_gap_ev": 3.318, "bulk_modulus_gpa": 104.077, "shear_modulus_gpa": 32.853, "electronic_dielectric_constant": 4.51, "hse06_gap_between_levels_at_gamma_ev": 2.997, "failures": [], "structure_from_the_learned_potential": {"cubic_cell_side_angstrom": 11.061, "positions_angstrom": {"In": [[8.269, 7.541, 8.357], [8.096, 9.588, 10.98], [8.028, 10.554, 7.96], [2.339, 10.537, 3.531], [0.258, 7.876, 9.451], [4.44, 7.706, 4.844], [5.862, 10.645, 5.002], [3.983, 3.482, 7.412], [5.814, 6.746, 10.534], [9.829, 4.737, 5.417], [2.973, 10.348, 6.563], [0.447, 4.99, 8.469], [9.037, 5.449, 10.669], [0.665, 4.283, 1.072], [2.979, 5.422, 10.437], [9.258, 2.254, 10.443], [3.196, 2.158, 1.369], [4.522, 2.337, 4.406], [5.135, 8.719, 8.358], [7.502, 0.888, 2.194], [1.43, 10.159, 0.462], [1.013, 2.451, 5.794], [0.774, 7.8, 5.65], [6.35, 5.617, 6.505]], "O": [[4.934, 7.959, 1.021], [6.56, 10.132, 1.522], [10.564, 3.942, 10.205], [10.926, 3.744, 6.963], [4.922, 9.277, 3.462], [9.455, 9.261, 9.177], [9.822, 6.356, 8.922], [4.178, 6.075, 6.309], [3.88, 0.271, 2.192], [9.865, 0.106, 7.172], [6.794, 9.534, 9.315], [5.224, 2.154, 6.391], [1.065, 6.1, 10.162], [0.971, 0.86, 4.435], [7.103, 0.58, 6.453], [1.014, 9.629, 7.025], [6.501, 7.116, 4.949], [1.476, 1.045, 7.342], [8.21, 1.813, 8.517], [6.102, 3.924, 7.864], [0.633, 5.789, 5.002], [6.298, 5.712, 2.28], [7.098, 3.002, 1.951], [7.806, 3.854, 10.505], [2.245, 3.47, 10.968], [3.414, 6.392, 3.63], [7.608, 9.555, 4.32], [3.318, 2.012, 8.788], [6.312, 6.82, 8.337], [8.085, 3.223, 6.139], [8.449, 6.175, 6.274], [7.643, 8.785, 6.808], [4.405, 3.39, 2.632], [4.914, 1.95, 0.037], [0.468, 8.025, 3.197], [2.295, 5.664, 1.432], [6.213, 1.186, 3.774], [10.968, 1.167, 9.505], [2.515, 0.75, 10.843], [9.343, 0.862, 3.146], [2.707, 9.137, 1.825], [5.806, 1.121, 8.786], [9.115, 9.095, 1.665], [1.012, 9.822, 9.516], [1.171, 7.019, 7.609], [3.713, 0.396, 4.976], [10.276, 2.64, 1.449], [8.314, 0.623, 0.255], [10.639, 2.978, 4.305], [5.94, 4.231, 4.72], [9.885, 8.388, 5.633], [8.968, 7.298, 3.479], [4.901, 5.016, 0.115], [4.585, 10.322, 10.885], [2.672, 4.706, 8.39], [3.932, 7.289, 9.435], [2.875, 3.412, 5.522], [2.472, 8.878, 4.951], [8.544, 4.7, 3.681], [1.509, 2.805, 2.485], [0.234, 8.309, 0.589], [7.83, 7.244, 10.7], [3.762, 10.379, 8.493], [4.862, 9.22, 6.334], [0.74, 0.178, 2.095], [10.148, 5.969, 1.37]], "W": [[10.185, 7.714, 2.054], [7.036, 2.335, 7.213], [6.904, 4.335, 3.18], [0.275, 10.955, 8.116], [4.793, 9.657, 1.62], [8.191, 8.055, 5.063], [4.352, 0.759, 9.713], [10.919, 1.683, 2.946]], "Zn": [[4.15, 5.254, 2.17], [3.051, 6.583, 7.782], [2.48, 5.209, 4.867], [2.215, 7.347, 2.329], [1.557, 2.146, 9.796], [6.104, 3.438, 0.116]]}}, "structure_relaxed_by_dft": {"cubic_cell_side_angstrom": 11.044, "positions_angstrom": {"In": [[8.375, 7.563, 8.191], [8.007, 9.584, 11.037], [8.018, 10.602, 7.901], [2.33, 10.496, 3.553], [0.374, 7.854, 9.429], [4.386, 7.651, 4.877], [5.802, 10.615, 4.988], [3.94, 3.528, 7.355], [5.871, 6.737, 10.539], [9.77, 4.673, 5.436], [2.912, 10.346, 6.616], [0.457, 4.975, 8.464], [9.034, 5.49, 10.666], [0.666, 4.275, 1.048], [3.02, 5.387, 10.416], [9.252, 2.263, 10.424], [3.202, 2.152, 1.363], [4.473, 2.328, 4.405], [5.209, 8.684, 8.323], [7.468, 0.908, 2.203], [1.442, 10.156, 0.459], [0.959, 2.317, 5.886], [0.728, 7.769, 5.61], [6.375, 5.607, 6.537]], "O": [[4.935, 7.917, 1.035], [6.546, 10.107, 1.578], [10.542, 3.956, 10.176], [10.907, 3.72, 6.979], [4.878, 9.229, 3.484], [9.665, 9.397, 8.924], [9.853, 6.413, 8.948], [4.273, 6.062, 6.383], [3.861, 0.258, 2.218], [9.823, 0.201, 7.065], [6.877, 9.54, 9.291], [5.186, 2.203, 6.38], [1.106, 6.076, 10.158], [0.943, 0.805, 4.444], [7.032, 0.624, 6.417], [0.943, 9.567, 7.01], [6.488, 7.121, 4.936], [1.465, 0.921, 7.393], [8.208, 1.823, 8.511], [6.079, 3.918, 7.891], [0.51, 5.773, 4.934], [6.268, 5.733, 2.285], [7.093, 3.013, 1.932], [7.809, 3.891, 10.474], [2.237, 3.44, 10.93], [3.348, 6.329, 3.674], [7.592, 9.59, 4.27], [3.349, 2.016, 8.758], [6.42, 6.819, 8.387], [8.061, 3.269, 6.168], [8.442, 6.185, 6.3], [7.564, 8.829, 6.768], [4.413, 3.393, 2.63], [4.941, 1.922, 0.05], [0.462, 8.05, 3.192], [2.314, 5.642, 1.427], [6.178, 1.199, 3.781], [10.938, 1.116, 9.484], [2.551, 0.75, 10.817], [9.324, 0.873, 3.12], [2.7, 9.104, 1.817], [5.819, 1.142, 8.752], [9.143, 9.168, 1.686], [1.129, 9.774, 9.506], [1.183, 6.978, 7.557], [3.68, 0.388, 5.002], [10.275, 2.631, 1.432], [8.293, 0.63, 0.255], [10.631, 2.938, 4.338], [5.917, 4.249, 4.725], [9.823, 8.378, 5.66], [8.922, 7.313, 3.446], [4.933, 5.006, 0.102], [4.611, 10.3, 10.897], [2.656, 4.707, 8.383], [3.977, 7.27, 9.417], [2.787, 3.374, 5.487], [2.443, 8.842, 4.969], [8.513, 4.692, 3.692], [1.516, 2.826, 2.507], [0.224, 8.295, 0.561], [7.872, 7.321, 10.775], [3.816, 10.344, 8.511], [4.807, 9.192, 6.334], [0.765, 0.187, 2.093], [10.154, 5.967, 1.385]], "W": [[10.171, 7.736, 2.033], [6.995, 2.351, 7.229], [6.868, 4.336, 3.178], [0.13, 10.803, 8.139], [4.765, 9.626, 1.628], [8.143, 8.07, 4.994], [4.362, 0.757, 9.685], [10.914, 1.681, 2.952]], "Zn": [[4.162, 5.267, 2.17], [3.064, 6.584, 7.765], [2.255, 5.042, 4.65], [2.213, 7.317, 2.328], [1.562, 2.098, 9.726], [6.116, 3.415, 0.093]]}}, "run_times": ["r²SCAN response to a field in our DFT code, 4 runs (100 to 104 atoms): 31 to 45 s each on one H100."]}